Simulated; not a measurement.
{"formula": "K2MgZnF6", "space_group": "P4/mmm", "property": "refractive index and optical absorption", "method": {"name": "r²SCAN by independent particles, moved to HSE06's gap, without excitons, local fields, phonons or spin–orbit coupling", "program": "dft", "known_error": "In our tests on 54 crystals with direct gaps over 1.2 eV, it missed the refractive index measured below the gap by 3% on average, while Abbe numbers were about a quarter too high, and absorption near the edge was often only half the measured."}, "notes": ["The onsets rest on HSE06's gap, which is too narrow in such halides, and leave out excitons, which lower a real edge and so take back part of that error. In our tests on five, that gap lay from 1.5 eV under the measured edge of absorption to 0.3 above it.", "The remaining notes are on the crystal's structure and ground state.", "The gap of a halide in r²SCAN is typically 25 to 35% too narrow, by our tests."], "structure": {"cell": {"a": 5.677, "c": 4.013}, "sites": [["K", "2e", 0, 0.5, 0.5], ["Mg", "1a", 0, 0, 0], ["Zn", "1c", 0.5, 0.5, 0], ["F", "1b", 0, 0, 0.5], ["F", "1d", 0.5, 0.5, 0.5], ["F", "4j", 0.2469, 0.2469, 0]], "relaxed_in": "r²SCAN", "starting_structure": "a calculated one, made by putting other elements into a structure from the Materials Project or the Crystallography Open Database and relaxing it with the learned potential PET-OMat"}, "values": {"refractive_index_at_long_wavelengths": 1.44, "electronic_permittivity": 2.06, "refractive_index_at_589_nm": 1.44, "birefringence_at_long_wavelengths": 0.004, "birefringence_at_589_nm": 0.004, "abbe_number": 120, "onset_of_direct_absorption_at_1_per_μm_eV": 9.18, "onset_above_band_gap_eV": 1.52, "onset_of_direct_absorption_at_10_per_μm_eV": 9.41, "direct_absorption_at_589_nm_per_μm": 0, "efficiency_of_an_ideal_solar_cell_0.5_μm_thick_by_direct_absorption_percent": 0.0}, "ground_state": {"method": "r²SCAN", "program": "dft", "energy_above_hull_meV_per_atom": 1, "magnetic_order": "none"}, "notes_on_the_results": {"notes": ["Every transition is moved up by 1.72 eV, which makes the least direct gap 8.21 eV, as in HSE06. The band gap in HSE06 is 7.65 eV, and without phonons nothing is absorbed between the two.", "The transition across r²SCAN's least direct gap, at Γ, is forbidden or nearly so: its Kane energy 2|p|²/m is under 0.01 eV. The first transition at that point whose mean Kane energy is 1 eV or more lies 0.98 eV higher.", "Direct absorption that is under 1 per μm, but can still matter in a thick piece, begins at the least direct gap of 8.21 eV.", "Up to 15 eV, the mean ε₂, smoothed by 0.1 eV, has peaks of 0.93 at 10.3 eV and 2.1 at 13.9 eV."]}, "run_times": {"this_property": ["HSE06 single point with band energies (10 atoms, 54 k-points, bands at 2 k-points): 9 s on 16 vCPUs (AMD EPYC).", "r²SCAN single point with independent-particle optics (10 atoms, 175 k-points, 72 bands, k·p interpolation between the k-points): 34 s on 4 vCPUs (Intel Xeon).", "r²SCAN single point with independent-particle optics (10 atoms, 175 k-points, 1 k-point for the optics, 21 empty bands): 13 s on 4 vCPUs (Intel Xeon).", "Together these used 5.5 vCPU-minutes."]}}